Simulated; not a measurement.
{"material": "amorphous SiO₂/largely crystalline HfO₂ with an oxide layer of 50% Rb and 50% Ta", "family": "dipole layers between amorphous silica and largely crystalline hafnia", "design": {"dopant": "Rb", "codopant": "Ta", "share": 50}, "added_cations_1e14_per_cm2": {"Rb": 3.63, "Ta": 3.63}, "method": "Learned potentials made this structure. NEP89 quenched the two films, and PET-MAD relaxed them, and then, with every mass set to 25 u, melted the middle of the stack at 5000 K, held it at 3200 K for 4.5 ps, cooled it to 1400 K in 9 ps and then to 100 K, and relaxed it. r²SCAN at 500 eV (PAW, Γ point, dipole correction) then relaxed it for up to 12 steps, towards 0.12 eV/Å. Atoms tagged 0 stayed where the potentials put them, and those tagged 2 moved as one body. The undoped stacks' and crystalline oxides' values were calculated beforehand in the DFT code, with the same PAW files. A threshold shift is the vacuum step of a blank, which is the same stack with a layer of HfO₂, less this stack's.", "check_against_measurements": "This method missed its check: for six elements, differences between mean shifts were 0.32 V off, where 0.25 was allowed and predicting no change gives 0.44. That supports a large change's direction, and not its size. The other quantities are unchecked. No measured shift was compared for Rb.", "limits": "There is no silicon channel, gate metal or fixed charge, and the layer was put at the interface by hand. The potentials have no explicit long-range electrostatics. PET-MAD's energies favour large dipoles more than r²SCAN's do, so it probably exaggerates differences between layers. The slab's free faces can set its gap. The melt's height is fixed by an assumed volume for each oxide, which the added thickness mostly repeats.", "note": "This is one small glass. Its step scatters from glass to glass by 0.6 to 1.2 V, depending on the layer, so only the mean of many is a prediction. A state's shares are as the DFT code divides it among the atoms, and another division would give other shares.", "zero_of_the_shifts": "The blank only adds HfO₂ to HfO₂, which should shift nothing, yet its vacuum step lies 0.26 ± 0.05 V from that of the stack with no layer, for an unknown cause. So the zero of these shifts is unsure by about that much, and those from the blank were mostly more negative than the measured ones.", "threshold_shift_of_all_cells_V": {"mean": -1.18, "standard_error": 0.084, "cells": 128, "mean_from_the_stack_with_no_layer": -0.916}, "r2SCAN": {"vacuum_step_hafnia_less_silica_eV": 0.29, "slab_gap_eV": 3.997, "highest_filled_state_shares": {"Si": 0.0, "O": 0.94, "Hf": 0.05, "Rb": 0.0, "Ta": 0.0}, "lowest_empty_state_shares": {"Si": 0.0, "O": 0.37, "Hf": 0.13, "Rb": 0.0, "Ta": 0.5}, "threshold_shift_V": -2.432, "largest_force_left_eV_per_angstrom": 0.116, "dopants": {"Rb": {"effective_coordination_number": 8.21, "oxygen_bond_angstrom": 3.099, "share_of_its_oxygens_on_Si": 0.76, "share_of_its_oxygens_on_Hf": 0.3}, "Ta": {"effective_coordination_number": 5.56, "oxygen_bond_angstrom": 1.967, "share_of_its_oxygens_on_Si": 0.32, "share_of_its_oxygens_on_Hf": 0.64}}, "Si_O_Si_bridges": 44, "oxygens_on_one_Si": 9, "O_O_bonds": 0}, "structure_from_the_learned_potentials": {"cell_angstrom": [10.5, 10.5, 30.0], "elements": "Si Si O O O Si O Si Si O O Si O O Si O O O O O O Si O O Si Si Si Si O O O Si O O O O Si O Si O O O O O Si O O O Si O O Si O Si O O Si O O O Si O Si O O O O O Si O Si O Hf O Hf O O O O O O O O O Hf Hf Hf Hf O O O O O O O Hf Hf Hf O O O O O Hf Hf O O O O Hf O Hf O O O Hf O Hf Hf O Hf O O Hf O O O O Hf Hf Hf O Hf O O O O O Hf O Hf O O O O O O O Rb Rb Rb Ta Rb O Ta O Ta O O O O Ta O O", "tags": "11010011101110000100101101000010011000100000001101111100010111110011101111111111112121212122211211222122222122221212212212121221212111212111122211111111111111111111", "positions_angstrom": [[9.222, 6.348, 12.182], [5.78, 7.573, 9.809], [6.332, 1.3, 5.491], [7.385, 1.405, 12.778], [5.314, 8.679, 8.698], [4.929, 1.329, 6.345], [5.932, 2.958, 14.323], [7.884, 3.896, 10.882], [2.808, 9.522, 14.07], [9.841, 3.925, 7.218], [6.446, 3.581, 11.621], [8.999, 1.267, 12.074], [2.51, 5.442, 13.061], [1.359, 10.039, 5.738], [8.41, 9.022, 7.685], [3.289, 8.158, 5.918], [5.456, 6.79, 6.714], [8.199, 5.394, 11.388], [3.045, 9.826, 7.93], [9.927, 9.384, 7.256], [4.543, 6.641, 10.327], [8.284, 3.799, 7.68], [1.208, 3.483, 11.771], [0.713, 5.039, 16.56], [10.483, 0.13, 6.383], [2.26, 6.672, 14.181], [7.74, 1.018, 6.265], [6.879, 6.454, 7.409], [4.402, 2.863, 6.425], [0.426, 1.409, 7.253], [2.461, 8.073, 13.355], [3.821, 6.833, 6.697], [3.861, 0.31, 5.654], [4.742, 1.781, 12.218], [0.712, 6.669, 14.578], [8.003, 7.577, 7.08], [0.567, 2.962, 7.644], [3.082, 6.84, 8.175], [0.983, 2.261, 10.696], [7.867, 2.301, 7.252], [8.279, 9.181, 9.277], [9.19, 0.723, 5.512], [6.716, 6.516, 9.028], [3.444, 5.372, 6.07], [4.472, 10.071, 8.704], [1.948, 3.514, 7.07], [9.793, 1.296, 13.509], [4.289, 10.394, 10.292], [2.856, 9.693, 6.3], [8.801, 6.396, 13.719], [8.907, 2.787, 11.39], [3.483, 5.809, 9.38], [6.578, 8.288, 11.034], [9.812, 2.314, 14.772], [8.104, 3.951, 9.271], [0.556, 2.949, 9.262], [3.469, 4.04, 7.02], [4.104, 9.191, 14.989], [7.447, 10.14, 7.047], [0.01, 1.059, 11.135], [6.157, 2.41, 12.787], [3.048, 10.425, 12.701], [1.564, 5.044, 11.784], [8.015, 4.669, 15.974], [3.98, 4.497, 8.525], [5.157, 0.792, 7.878], [2.286, 5.452, 10.375], [2.493, 1.6, 10.666], [3.659, 0.835, 11.499], [7.414, 4.981, 6.984], [8.108, 8.908, 10.862], [9.128, 7.797, 11.43], [7.581, 6.262, 20.412], [5.41, 7.113, 18.224], [7.456, 1.551, 20.001], [0.253, 5.959, 11.847], [0.64, 7.452, 18.71], [8.507, 1.948, 15.668], [9.988, 9.775, 17.045], [0.77, 1.588, 18.262], [7.363, 5.029, 18.8], [9.347, 2.079, 20.62], [2.356, 9.499, 24.5], [6.063, 7.86, 20.831], [2.354, 2.815, 22.975], [1.907, 5.858, 17.915], [5.854, 8.063, 22.981], [9.446, 8.813, 18.81], [4.104, 6.66, 22.495], [5.878, 2.731, 20.764], [9.356, 9.495, 24.505], [7.604, 9.182, 22.688], [2.354, 1.438, 24.447], [9.2, 5.206, 20.815], [4.158, 2.513, 18.703], [4.106, 0.149, 24.072], [6.142, 9.079, 19.11], [7.115, 6.176, 17.171], [2.355, 6.689, 24.45], [0.605, 9.182, 22.685], [0.607, 6.661, 22.494], [2.277, 7.506, 20.73], [0.604, 3.932, 22.682], [5.854, 2.815, 22.975], [7.606, 0.148, 24.073], [2.352, 4.247, 24.502], [7.603, 6.662, 22.494], [2.573, 0.118, 20.276], [4.103, 1.411, 22.491], [7.605, 5.398, 24.074], [0.607, 1.41, 22.489], [9.355, 2.814, 22.975], [7.759, 7.625, 18.712], [5.856, 4.243, 24.504], [5.749, 0.285, 20.13], [4.104, 5.399, 24.076], [7.606, 1.41, 22.49], [4.291, 6.77, 20.252], [0.605, 5.398, 24.073], [9.355, 6.685, 24.448], [0.756, 1.399, 20.252], [4.105, 3.933, 22.687], [5.69, 5.359, 20.606], [9.355, 8.064, 22.979], [0.413, 9.835, 19.767], [4.108, 9.185, 22.684], [9.355, 1.434, 24.444], [6.02, 7.181, 15.718], [2.356, 8.065, 22.978], [4.072, 1.489, 20.341], [0.606, 0.149, 24.071], [3.673, 5.305, 18.932], [5.422, 4.04, 18.967], [2.307, 2.569, 20.884], [5.854, 9.493, 24.509], [2.904, 7.671, 17.681], [9.355, 4.245, 24.502], [4.1, 8.782, 19.623], [6.93, 3.048, 16.211], [9.314, 7.816, 20.744], [0.287, 6.28, 20.527], [5.856, 1.433, 24.442], [7.605, 3.933, 22.685], [5.852, 6.684, 24.45], [1.677, 10.122, 15.036], [2.381, 10.101, 17.644], [6.946, 2.418, 18.225], [5.471, 9.502, 17.248], [3.094, 3.378, 15.265], [1.19, 8.957, 10.662], [5.719, 5.942, 13.289], [4.545, 8.028, 16.518], [8.135, 9.386, 14.838], [5.629, 4.472, 16.952], [9.802, 5.603, 15.368], [3.294, 6.487, 15.401], [2.238, 8.994, 19.217], [0.655, 1.955, 15.619], [8.008, 10.199, 19.201], [1.126, 4.94, 19.411], [8.96, 6.891, 16.5], [0.916, 0.423, 16.762], [9.923, 3.885, 14.38], [8.514, 10.22, 11.63]]}, "structure_after_r2SCAN": {"cell_angstrom": [10.5, 10.5, 30.0], "elements": "Si Si O O O Si O Si Si O O Si O O Si O O O O O O Si O O Si Si Si Si O O O Si O O O O Si O Si O O O O O Si O O O Si O O Si O Si O O Si O O O Si O Si O O O O O Si O Si O Hf O Hf O O O O O O O O O Hf Hf Hf Hf O O O O O O O Hf Hf Hf O O O O O Hf Hf O O O O Hf O Hf O O O Hf O Hf Hf O Hf O O Hf O O O O Hf Hf Hf O Hf O O O O O Hf O Hf O O O O O O O Rb Rb Rb Ta Rb O Ta O Ta O O O O Ta O O", "tags": "11010011101110000100101101000010011000100000001101111100010111110011101111111111112121212122211211222122222122221212212212121221212111212111122211111111111111111111", "positions_angstrom": [[9.195, 6.321, 12.068], [5.776, 7.569, 9.811], [6.332, 1.3, 5.491], [7.286, 1.314, 12.567], [5.314, 8.679, 8.698], [4.929, 1.329, 6.345], [5.947, 2.942, 14.173], [7.844, 3.871, 10.86], [2.637, 9.554, 13.869], [9.841, 3.925, 7.218], [6.374, 3.526, 11.486], [8.959, 1.229, 11.991], [2.462, 5.43, 13.0], [1.359, 10.039, 5.738], [8.41, 9.022, 7.685], [3.289, 8.158, 5.918], [5.456, 6.79, 6.714], [8.094, 5.36, 11.396], [3.045, 9.826, 7.93], [9.927, 9.384, 7.256], [4.536, 6.635, 10.319], [8.284, 3.799, 7.68], [1.249, 3.393, 11.764], [0.649, 5.112, 16.32], [10.483, 0.13, 6.383], [2.206, 6.728, 14.018], [7.74, 1.018, 6.265], [6.879, 6.454, 7.409], [4.402, 2.863, 6.425], [0.426, 1.409, 7.253], [2.444, 8.084, 13.128], [3.821, 6.833, 6.697], [3.861, 0.31, 5.654], [4.649, 1.793, 12.147], [0.66, 6.811, 14.393], [8.003, 7.577, 7.08], [0.567, 2.962, 7.644], [3.082, 6.84, 8.175], [0.973, 2.221, 10.656], [7.867, 2.301, 7.252], [8.279, 9.181, 9.277], [9.19, 0.723, 5.512], [6.716, 6.516, 9.028], [3.444, 5.372, 6.07], [4.472, 10.071, 8.704], [1.948, 3.514, 7.07], [9.711, 1.355, 13.421], [4.303, 10.384, 10.276], [2.856, 9.693, 6.3], [8.757, 6.55, 13.577], [8.873, 2.765, 11.347], [3.472, 5.801, 9.38], [6.584, 8.271, 11.035], [9.843, 2.484, 14.577], [8.104, 3.951, 9.271], [0.556, 2.949, 9.262], [3.469, 4.04, 7.02], [3.947, 9.355, 14.791], [7.447, 10.14, 7.047], [-0.03, 1.032, 11.047], [6.097, 2.369, 12.655], [2.87, 10.478, 12.532], [1.534, 4.969, 11.744], [7.97, 4.831, 15.719], [3.98, 4.497, 8.525], [5.157, 0.792, 7.878], [2.275, 5.4, 10.346], [2.473, 1.577, 10.483], [3.594, 0.852, 11.399], [7.414, 4.981, 6.984], [8.125, 8.86, 10.844], [9.171, 7.697, 11.2], [7.474, 6.434, 20.092], [5.295, 7.271, 17.93], [7.358, 1.69, 19.758], [0.182, 5.812, 11.732], [0.519, 7.605, 18.384], [8.599, 2.15, 15.571], [9.803, 9.929, 16.743], [0.584, 1.726, 17.939], [7.259, 5.193, 18.488], [9.236, 2.266, 20.329], [2.231, 9.652, 24.157], [5.945, 8.023, 20.502], [2.229, 2.968, 22.631], [1.828, 6.022, 17.622], [5.728, 8.217, 22.637], [9.332, 8.959, 18.496], [3.979, 6.814, 22.151], [5.743, 2.911, 20.436], [9.23, 9.648, 24.162], [7.478, 9.336, 22.344], [2.228, 1.592, 24.104], [9.087, 5.364, 20.454], [4.064, 2.674, 18.335], [3.981, 0.303, 23.728], [6.035, 9.276, 18.831], [7.034, 6.347, 16.875], [2.229, 6.843, 24.106], [0.479, 9.336, 22.341], [0.482, 6.815, 22.15], [2.159, 7.678, 20.391], [0.479, 4.086, 22.338], [5.729, 2.969, 22.631], [7.48, 0.302, 23.73], [2.227, 4.401, 24.158], [7.477, 6.816, 22.15], [2.452, 0.313, 19.909], [3.978, 1.565, 22.147], [7.48, 5.552, 23.73], [0.482, 1.564, 22.146], [9.229, 2.968, 22.631], [7.629, 7.807, 18.39], [5.73, 4.397, 24.16], [5.624, 0.466, 19.839], [3.979, 5.552, 23.732], [7.48, 1.564, 22.147], [4.179, 6.938, 19.913], [0.48, 5.552, 23.729], [9.23, 6.839, 24.104], [0.63, 1.568, 19.922], [3.98, 4.086, 22.343], [5.576, 5.536, 20.283], [9.229, 8.218, 22.635], [0.294, 9.983, 19.471], [3.982, 9.338, 22.34], [9.229, 1.588, 24.1], [5.94, 7.359, 15.432], [2.23, 8.219, 22.634], [3.948, 1.676, 19.999], [0.48, 0.303, 23.727], [3.596, 5.461, 18.586], [5.336, 4.204, 18.67], [2.187, 2.739, 20.53], [5.729, 9.646, 24.165], [2.813, 7.845, 17.44], [9.23, 4.399, 24.158], [3.99, 8.972, 19.325], [6.95, 3.174, 16.028], [9.187, 7.967, 20.417], [0.169, 6.434, 20.195], [5.73, 1.586, 24.098], [7.48, 4.086, 22.341], [5.726, 6.838, 24.106], [1.417, 10.081, 14.748], [2.235, 10.257, 17.308], [6.881, 2.565, 17.985], [5.402, 9.674, 16.959], [3.207, 3.364, 15.467], [1.172, 8.941, 10.567], [5.66, 5.862, 13.206], [4.46, 8.174, 16.279], [7.92, 9.57, 14.662], [5.592, 4.609, 16.639], [9.743, 5.734, 15.186], [3.229, 6.601, 15.256], [2.118, 9.162, 18.919], [0.751, 2.106, 15.307], [7.906, 10.36, 18.95], [1.08, 5.109, 19.127], [8.924, 7.034, 16.309], [0.764, 0.541, 16.452], [9.879, 4.03, 14.117], [8.59, 10.108, 11.682]]}, "run_times": ["melt and quench of 2 cells with the learned potential PET-MAD, 64 runs (164 atoms): 2,657 to 6,683 s each on 4 vCPUs (AMD EPYC, Intel Xeon).", "r²SCAN relaxation, 128 runs (164 atoms): 102 to 1,099 s each on 16 vCPUs (AMD EPYC, Intel Xeon).", "HSE06 single point, 4 runs (164 atoms): 450 to 1,037 s each on 16 vCPUs (AMD EPYC, Intel Xeon)."]}